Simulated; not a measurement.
{"formula": "Sc3IrCu2Al3", "space_group": "P-62m", "property": "relaxed structure and formation energy", "method": {"name": "r²SCAN", "program": "dft", "known_error": "On alloys and other crystals with few anions or none in our tests, it missed measured formation enthalpies by 0.05 eV per atom and volumes by 1.5% on average. Its competing phases and elements may have used any of our builds. Put on one zero, their energies agreed within 0.13 meV per atom in nine of ten, but about one magnetic run in fifty ended in another state."}, "notes": ["A learned potential took the relaxation's first steps, and DFT finished it. No distortion of lower symmetry was looked for, except any that an order of spins or orbitals brings, so the crystal may be unstable against one.", "The values with spin–orbit coupling rest on a further run, with no atom moved. All the others leave it out.", "The hull is built from a list of measured and predicted phases of these elements, in the same method. Most of those were relaxed by a learned potential and then loosely by DFT, which in a few left the potential's cell as it was.", "In our tests the cohesive energies of 22 transition metals missed by 0.4 eV per atom on average, and a compound carries its elements' errors in proportion.", "The states at the Fermi level are averaged over about 0.1 eV.", "The formation energy is relative to hcp Sc (ferromagnetic in r²SCAN, unlike the real metal; the moments lower that metal by about 40 meV per Sc atom), fcc Ir, fcc Cu and fcc Al.", "Our list of phases has no other structure of this formula, so none was compared."], "values": {"formation_energy_eV_per_atom": -0.643, "energy_above_hull_meV_per_atom": 56, "cohesive_energy_eV_per_atom": 4.84, "band_gap_eV": 0.0, "states_at_fermi_level_per_eV_per_atom": 0.77, "unenhanced_sommerfeld_coefficient_mJ_per_K2_per_mol_of_atoms": 1.82, "density_g_per_cm3": 5.82, "volume_Å3_per_atom": 16.98, "magnetic_order": "none", "formation_energy_with_spin_orbit_eV_per_atom": -0.642, "band_gap_with_spin_orbit_eV": 0.0, "states_at_fermi_level_with_spin_orbit_per_eV_per_atom": 0.75, "dimensions_of_bonding": 3, "is_polar": false, "nearest_neighbours_Å": {"Cu–Al": 2.54, "Ir–Al": 2.59, "Sc–Ir": 2.73}, "neighbours": {"Sc": "1 Ir at 2.73 Å, 4 Cu at 2.84 Å, 6 Al (2 at 3.04 and 4 at 3.14 Å) and 4 Sc at 3.42 Å", "Ir": "6 Al at 2.59 Å and 3 Sc at 2.73 Å", "Cu": "3 Al at 2.54 Å and 6 Sc at 2.84 Å", "Al": "2 Cu at 2.54 Å, 2 Ir at 2.59 Å, 2 Al at 2.75 Å and 6 Sc (2 at 3.04 and 4 at 3.14 Å)"}, "shortest_distances_of_other_pairs_Å": {"Cu–Cu": 3.79}, "lowest_mixture_of_other_formulas": [{"formula": "ScCuAl", "space_group": "P-62m", "share_of_atoms": 0.5, "formation_energy_eV_per_atom": -0.493, "structure_is_by_analogy": true}, {"formula": "Sc6Ir5Al7", "space_group": "P6_3/mcm", "share_of_atoms": 0.375, "formation_energy_eV_per_atom": -1.045, "structure_is_from": "OQMD"}, {"formula": "ScCu2Al", "space_group": "Fm-3m", "share_of_atoms": 0.083, "formation_energy_eV_per_atom": -0.435, "structure_is_from": "the Materials Project"}, {"formula": "Sc3IrCu2", "space_group": "P-3m1", "share_of_atoms": 0.042, "formation_energy_eV_per_atom": -0.589, "structure_is_from": "Alexandria"}], "energy_above_that_mixture_meV_per_atom": 56}, "structure": {"cell": {"a": 6.567, "c": 4.091}, "sites": [["Sc", "3f", 0.4161, 0, 0], ["Ir", "1a", 0, 0, 0], ["Cu", "2d", "1/3", "2/3", 0.5], ["Al", "3g", 0.7579, 0, 0.5]], "relaxed_in": "r²SCAN", "before_relaxation": {"source": "a calculated one from the Open Quantum Materials Database", "space_group": "P-62m", "cell": {"a": 6.871, "c": 3.779}, "sites": [["Sc", "3f", 0.4095, 0, 0], ["Ir", "1a", 0, 0, 0], ["Cu", "2d", "1/3", "2/3", 0.5], ["Al", "3g", 0.7473, 0, 0.5]]}}, "notes_on_the_results": {"notes": ["No lower state came from starting with parallel or opposed spins."]}, "run_times": {"relaxation_and_ground_state": ["The learned potential PET-MAD, first guess at the structure, which DFT may not use (9 atoms): 18 s on 4 vCPUs (Intel Xeon).", "r²SCAN single point, 11 runs: from 8 s (9 atoms, 324 k-points, light settings) to 39 s (18 atoms, 135 k-points, spin-polarised, light settings) on 4 vCPUs (AMD EPYC), summing to 3.1 min.", "r²SCAN single point, 3 runs (18 atoms, spin-polarised, light settings): from 21 s (162 k-points) to 27 s (180 k-points) on 16 vCPUs (AMD EPYC), summing to 73 s.", "r²SCAN relaxation (9 atoms, 360 k-points, 8 steps): 35 s on 4 vCPUs (AMD EPYC).", "r²SCAN single point with band energies (9 atoms, 360 k-points, bands at 134 k-points): 19 s on 4 vCPUs (AMD EPYC).", "r²SCAN single point with density of states (9 atoms, 175 k-points, 1,400-point k-mesh for the density of states): 16 s on 4 vCPUs (AMD EPYC).", "r²SCAN+SOC single point with density of states (9 atoms, 175 k-points, 1,400-point k-mesh for the density of states): 18 s on 16 vCPUs (AMD EPYC).", "Together these used 43 vCPU-minutes."]}}